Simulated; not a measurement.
{"step": "HI* + F* → HF* + I*", "covered_by": "F*, 12 in the cell, or 11.9 a nm²", "face": "Rh(111)", "about": "Part of a network of reactions for the thermal atomic layer deposition of Rh on itself. The slab was cut from the crystal at rev-vdW-DF2's lattice (a = 3.811 Å), and is 6.6 Å thick, with its lowest 50% of atoms held. In rev-vdW-DF2's tests of this slab with Cl, CO and an adatom, a finer k-mesh than the energies' moved an energy of adsorption by up to 0.01 eV (0.6%), a wider cell (where the site was the same) by 0.04 eV (2.1%), and more held layers by 0.06 eV (3.0%), where the percentages are of those energies' mean size. The clean slab has no moment in rev-vdW-DF2, but r²SCAN+rVV10 has a magnetic state that is 3 meV an atom lower, which isn't used.", "method": "Plane-wave PAW DFT in our DFT code. rev-vdW-DF2 made the structures and vibrations, from starts that learned potentials proposed, and r²SCAN+rVV10, optB88-vdW and RPBE are single points on those structures. optB88-vdW is close kin to rev-vdW-DF2, so their agreement shows little. RPBE has no dispersion, so it binds large fragments too weakly, to the slab and to each other. A star marks what is adsorbed. Energies are electronic, with no zero-point energy unless they say so. PET-MAD ran with D3 dispersion. The slab is Rh64, with its lowest 32 atoms held, in a cell of 1.01 nm² by 22.5 Å, with a dipole correction. Its k-mesh is 2×2 shifted for structures and 3×3 shifted for energies, which are extrapolated from a Gaussian smearing of 0.2 eV. Each energy had a search for lower electronic states. rev-vdW-DF2's also tested for a magnet, and the other methods have spin only where it found one. In a bond or a structure the slab's atoms are marked (s) and the layer's (l), and z is from the slab's highest atom under the layer alone. Atoms count as bonded within 1.22 times the sum of their covalent radii plus 0.1 Å, and hollows of different stacking aren't told apart. Wavenumbers are with the slab held still, so by the reduced mass the stretch of a bond to one of its atoms is too low, by up to about half where that atom is much the lighter. The layer is held still too, so the stretch of a heavy atom's bond to one of its light atoms can be several times too low. The layer's copies are spectators, and whatever the equation names is added to them. Every structure has that same count, which stay whole on the slab but are arranged anew, and its energy is taken against the layer alone, as its own search arranged it, which needn't be the lowest way. What is added can squeeze the spectators into the rest of a small cell, which can cost more than on a wide face at this coverage. Only a metal atom that is added, bare or in a complex, may bond to spectators, and not if one of its ligands is their like. Any other bond to one counts as another species, and so as another step. Whether such a layer would form, or last at a process's temperature, isn't tested here. Each reactant and product is at its lowest found, in a cell of its own with the whole layer.", "the_layer_alone_in_rev-vdW-DF2": {"copies_by_their_bonds": {"F to 2 Rh": 6, "F to 1 Rh": 4, "F to 3 Rh": 2}}, "search": "The learned potential PET-MAD began 18 scans and 40 guesses with the bonds half made, tried tops in 48 further arrangements of the spectators, and refined the lowest. DFT tried 3 of its lowest paths, and a lower one may exist. Moves between sites, of the spectators too, are taken to be faster than the step.", "known_errors": ["Against 15 barriers of small molecules on Ru, Rh, Ir and NiAl, derived from measurements (three are those of functionals that match molecular beams, one of them RPBE), the mean absolute error was 0.41 eV (46% of the mean size) in rev-vdW-DF2, 0.50 (55%) in r²SCAN+rVV10, 0.35 (39%) in optB88-vdW and 0.16 (18%) in RPBE. On average rev-vdW-DF2 put the 7 from the gas 0.56 eV (77%) too low, the 5 splittings on the surface 0.29 eV (31%) too low and the 3 recombinations 0.28 eV (22%) too high. In rev-vdW-DF2, 29 differences between them of over 0.2 eV (0.87 on average) were 58% off, and 86% had the right sign. So rev-vdW-DF2 missed our pass mark (0.2 eV and 25%, with differences under 50% off and 85% right in sign). RPBE met it. Trends between faces are barely tested. No measured case had a halogen, a precursor or a large ligand, or was on Mo or a silicide.", "That check is of clean faces. Among spectators only two values were checked, water's binding among O on Ru and CO's barrier to burning among O on Rh (with 0.44 of a layer, against the measured 0.5), and the mean absolute error was 0.18 eV (20% of the mean size) in rev-vdW-DF2, 0.33 (37%) in r²SCAN+rVV10, 0.18 (21%) in optB88-vdW and 0.27 (30%) in RPBE. These are too few for a pass.", "A lower arrangement may exist. A fragment that is no step's reactant has seldom had such a start.", "Of 161 random states and tops on covered faces, a search twice as long from another seed found one lower by over 0.1 eV for 29 (18%), by 1.12 eV at most, and only a higher one for 25. It found one for 1 of the 2 that had none.", "In 14 random cases with no spin in the narrower cells, VASP's r²SCAN+rVV10 gave the saddles' heights over their two ends within 0.008 eV of this program's on average (1.0% of their mean size), and 0.04 eV at worst."], "outcome": "On the lowest proposed path DFT couldn't converge this step's saddle, so the barrier is only an estimate, which may be too high or too low. The top is no stationary point: DFT relaxed it with its reacting coordinates held where PET-MAD's path was highest, and with springs on any other bond within the adsorbate that was about to part. ", "reaction_energy_eV": {"covered": {"rev-vdW-DF2": -2.89, "r²SCAN+rVV10": -2.57, "optB88-vdW": -2.82, "RPBE": -3.27, "range": "0.70 eV, 24% of their mean size (0.32 eV without RPBE)", "signs": "agree"}, "clean": {"rev-vdW-DF2": -1.82, "r²SCAN+rVV10": -1.8, "optB88-vdW": -1.73, "RPBE": -1.96}}, "in_rev-vdW-DF2": {"apart": {"HI*": "I to 1 Rh", "F*": "F to 1 Rh", "HF*": "F to 1 Rh", "I*": "I to 3 Rh"}, "at_the_top": {"bonds_to_the_slab_Å": {"I1–Rh(s)": [2.65], "F3–Rh(s)": [1.92]}, "own_bonds_Å": {"I1–H2": 1.63}, "bader_charge_e": 0.09, "bader_charges_e": {"I1": 0.43, "H2": 0.18, "F3": -0.52}, "work_function_eV": {"the_layer_alone": 8.14, "with_it": 7.24}, "wavenumbers_cm-1": "559i 64 82 108 173 242 433 497 1957", "to_the_nearest_spectators_Å": ["H2–F(l) 1.64", "F3–F(l) 2.52", "I1–F(l) 2.98"], "structure_Å": "I1 0.00 0.00 2.65; H2 0.31 1.60 2.57; F3 -1.28 2.55 1.88; Rh(s) 0.00 0.27 0.01; Rh(s) -1.33 2.58 -0.04; F(l) 1.40 2.63 1.90; F(l) -1.34 5.05 1.59; F(l) 0.01 -2.76 1.51"}}, "notes": ["On the clean face's lowest proposed path DFT found no saddle, as it only falls towards the products, so there is no top to compare.", "HF* is bound differently on the clean face (no bond to the slab), so the two faces' values are of unlike states.", "Where a top lies below the reactants or the products, the barrier is only the rise to the higher of those."], "doubts": ["Some of these results are doubtful; see the notes after them."], "notes_on_the_results": {"doubts": ["In rev-vdW-DF2 5 of 6 starts of HI* didn't stay as they were. The lowest of those became H* + I*, 2.26 eV below the given state, which may be short-lived.", "In rev-vdW-DF2 1 of 2 starts of HI* on the clean face didn't stay as they were. The lowest of those became H* + I*, 1.99 eV below the given state, which may be short-lived.", "In rev-vdW-DF2 3 of 5 starts of HF* didn't stay as they were. The lowest of those bonded to a spectator, or changed or pushed off one, 0.06 eV below the given state, which may be short-lived."]}, "run_times": ["a search for a fragment's layers with the learned potential PET-MAD (88 atoms): 1,709 s on 16 vCPUs (AMD EPYC).", "anneals by molecular dynamics, and relaxations with a learned potential, and not DFT (76 atoms): 104 s on one shared H100.", "relaxations with a learned potential, and not DFT (76 atoms): 2 s on one shared H100.", "rev-vdW-DF2 relaxation of a slab in our DFT code, 4 runs (76 atoms): 58 to 104 s each on 16 vCPUs (AMD EPYC).", "rev-vdW-DF2 single point on a slab in our DFT code, with a search for lower electronic states, 3 runs (76 to 79 atoms): 21 to 557 s each on 16 vCPUs (AMD EPYC, Intel Xeon).", "a search for a fragment's poses with the learned potential PET-MAD (66 atoms): 242 s on 16 vCPUs (AMD EPYC).", "a search for a step's saddles with the learned potential PET-MAD, 2 runs (67 to 79 atoms): 1,071 to 1,209 s each on 16 vCPUs (AMD EPYC).", "a search for a fragment's poses among spectators with the learned potential PET-MAD (78 atoms): 367 s on 16 vCPUs (AMD EPYC).", "rev-vdW-DF2 search for a saddle and its ends in our DFT code, with the learned potential PET-MAD choosing the steps (79 atoms): 5,855 s on 16 vCPUs (Intel Xeon).", "r²SCAN+rVV10 single point on a slab in our DFT code, with a search for lower electronic states, 2 runs (76 to 79 atoms): 120 to 382 s each on 16 vCPUs (AMD EPYC, Intel Xeon).", "optB88-vdW single point on a slab in our DFT code, with a search for lower electronic states, 2 runs (76 to 79 atoms): 36 to 100 s each on 16 vCPUs (AMD EPYC, Intel Xeon).", "RPBE single point on a slab in our DFT code, with a search for lower electronic states, 2 runs (76 to 79 atoms): 35 to 50 s each on 16 vCPUs (AMD EPYC).", "rev-vdW-DF2 force constants of an adsorbate by finite differences in our DFT code (79 atoms): 712 s on 16 vCPUs (Intel Xeon)."]}